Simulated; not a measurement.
{"formula": "La2Fe2I", "space_group": "P6_3/mmc", "property": "plasma frequency and Fermi velocity", "method": {"name": "r²SCAN+rVV10", "program": "The DFT code and BoltzTraP2 26.3.1", "known_error": "In our tests on 28 metals, its plasma frequencies missed the measured ones by 13% in the median and were mostly too high, most of all in the magnets Fe and FeSn, at 1.7 and 2.6 times the measured."}, "notes": ["BoltzTraP2 interpolated the bands from 483 irreducible k-points. The sums over the Fermi surface are at 300 K, without spin–orbit coupling, averaged over magnetic domains. The plasma frequency is Drude's, unscreened. All electrons are taken to have one mean free path λ, which isn't calculated. Correlations that make electrons heavier are left out.", "These are the figures of the magnetic order that is given, and can change much with that order.", "The remaining notes are on the crystal's structure and ground state.", "A non-collinear magnetic order, of which none was calculated, may be lower.", "r²SCAN+rVV10 can give a metal moments that are too large, or that the real one lacks, and can choose the wrong order.", "r²SCAN puts the magnetic metals Cr, Fe and Co too low in energy beside many of their compounds, so this crystal's energy above the hull may be too high."], "caution": "The crystal's structure or ground state is in some doubt; see the notes after the results.", "values": {"plasma_frequency_eV": 1.96, "rms_fermi_velocity_1e5_m_per_s": 3.36, "resistivity_times_mean_free_path_1e-16_ohm_m2": 44.4, "lowest_plasma_frequency_eV": 0.34, "highest_plasma_frequency_eV": 2.39, "resistivity_times_mean_free_path_along_best_axis_1e-16_ohm_m2": 30.1, "resistivity_times_mean_free_path_along_worst_axis_1e-16_ohm_m2": 950}, "structure": {"cell": {"a": 4.14, "c": 17.938}, "sites": [["La", "4e", 0, 0, 0.107], ["Fe", "4f", "1/3", "2/3", 0.5027], ["I", "2c", "1/3", "2/3", 0.25]], "relaxed_in": "r²SCAN+rVV10", "starting_structure": "a measured one from the Crystallography Open Database"}, "ground_state": {"method": "r²SCAN+rVV10", "program": "dft", "energy_above_hull_meV_per_atom": 71, "magnetic_order": "antiferromagnetic"}, "notes_on_the_results": {"notes": ["The plasma frequency is 2.39 eV in the ab plane and 0.34 along c, with a root mean square of 1.96. On their own k-mesh, these sums have 0.35 states per eV and atom at the Fermi level.", "The resistivity times λ is 30.1 × 10⁻¹⁶ Ω m² in the ab plane and 950 along c, with a harmonic mean of 44.4.", "The remaining notes are on the crystal's structure and ground state.", "In its magnetic order, a distortion strains the crystal by up to 0.8% and shifts atoms by up to 0.01 Å, which is averaged out in the structure that is given."]}, "run_times": {"this_property": ["r²SCAN+rVV10 single point with band energies, 8 runs (20 atoms, 160 k-points, spin-polarised): from 59 s (bands at 36 k-points) to 2.7 min (bands at 320 k-points) on 16 vCPUs (AMD EPYC), summing to 16 min.", "BoltzTraP2, band interpolation and Boltzmann transport, 4 runs (20 atoms): from 3 s (20 bands, 36 irreducible k-points) to 7 s (20 bands, 483 irreducible k-points) on 4 vCPUs, summing to 19 s.", "Together these used 4.3 vCPU-hours."]}}